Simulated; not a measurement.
{"formula": "La3MgIn3", "space_group": "C2/m", "property": "Bader charges", "method": {"name": "r²SCAN, with Bader's analysis of the density", "program": "our DFT code", "known_error": "In our tests on over 100 crystals, our DFT code's and VASP's mean charges of an element differed by 0.01 e in the median, and by about 0.3 e at most, in perchlorates, where our DFT code's match a calculation with all the electrons."}, "notes": ["Sites are numbered by element in the order of the structure's list, and are given only where an element's atoms differ by 0.05 e or more.", "A Bader charge is not an oxidation state: in a salt it's usually smaller, and in an alloy it also counts how the atoms share the space.", "Our own script averages the atoms' charges, and gives any maximum of the density on a bond between two like atoms of a non-metal or metalloid to those atoms.", "Electrons between the atoms, as in an electride, count as an atom's unless the density has a maximum there."], "caution": "The crystal's structure or ground state is in some doubt; see the notes after the results.", "values": {"mean_charges_e": {"La": 1.29, "Mg": 1.26, "In": -1.71}, "charges_of_unlike_sites_e": {"In1": -1.96, "In2": -1.35, "In3": -1.81}, "mean_basin_volumes_Å3": {"La": 28.3, "Mg": 9.9, "In": 41.3}}, "structure": {"cell": {"a": 12.032, "b": 4.895, "c": 15.798, "beta": 109.97}, "sites": [["La", "4i", 0.0288, 0, 0.3789], ["La", "4i", 0.0945, 0, 0.9168], ["La", "4i", 0.243, 0, 0.2206], ["Mg", "4i", 0.2573, 0, 0.5954], ["In", "4i", 0.3742, 0, 0.4502], ["In", "4i", 0.3845, 0, 0.9277], ["In", "4i", 0.4598, 0, 0.7659]], "relaxed_in": "r²SCAN", "starting_structure": "a calculated one from the Alexandria database"}, "ground_state": {"method": "r²SCAN", "program": "our DFT code", "energy_above_hull_meV_per_atom": 35, "magnetic_order": "ferromagnetic"}, "notes_on_the_results": {"notes": ["The remaining notes are on the crystal's structure and ground state.", "DFT often gives a metal weak moments that the real one lacks, so this one's may not be real."]}, "run_times": {"this_property": ["Our DFT code, r²SCAN single point with Bader charges (14 atoms, 240 k-points, spin-polarised): 1.9 min on 16 vCPUs (AMD EPYC)."]}}